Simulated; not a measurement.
{"formula": "Y3Bi", "space_group": "P4_2/n", "property": "magnetic ground state among collinear orders", "method": {"name": "r²SCAN+rVV10", "program": "dft", "known_error": "On metals with no moment on V to Ni or in an f shell in our tests, it told rightly whether a magnet has a net moment or is an antiferromagnet in 4 of 7, gave moments to 7 of 18 that have no magnetic order, and made weak magnets' moments several times too large. Its competing phases and elements may have used any of our builds. Put on one zero, their energies agreed within 0.13 meV per atom in nine of ten, but about one magnetic run in fifty ended in another state."}, "notes": ["The moments are spins alone, and a site's is that within a sphere whose radius is about 0.4 of its atom's shortest bond.", "A label such as Y1 counts that element's sites, in the structure's order.", "The values with spin–orbit coupling rest on a further run, with no atom moved and the spins started along c. All the others leave it out."], "caution": "Some of these results are doubtful; see the notes after them.", "structure": {"origin_choice": 2, "cell": {"a": 12.543, "c": 6.28}, "sites": [["Y", "8g", 0.0353, 0.5709, 0.2342], ["Y", "8g", 0.1045, 0.2208, 0.0373], ["Y", "8g", 0.1426, 0.6657, 0.7147], ["Bi", "8g", 0.0507, 0.2105, 0.5425]], "relaxed_in": "r²SCAN+rVV10", "starting_structure": "a calculated one from the Alexandria database"}, "values": {"magnetic_order": "antiferromagnetic", "kind_of_order_is_decided_in_this_method": false, "net_moment_μB_per_formula_unit": 0.0, "site_moments_μB": {"Y1": [0.23, -0.23], "Y2": [0.03, -0.03], "Y3": [0.18, -0.18]}, "with_spin_orbit": {"sizes_of_spin_moments_μB": {"Y": {"from": 0.03, "to": 0.23}}}, "without_it_on_the_same_k_points": {"sizes_of_spin_moments_μB": {"Y": {"from": 0.03, "to": 0.23}}}, "list_of_orders": [{"order": "the ground state's order (spins opposed in all of the Y3–Y3 pairs at 3.43 Å, none of the Y1–Y3 pairs at 3.73 Å, none at 3.86 Å, all of the Y1–Y1 pairs at 3.89 Å and half at 5.87 Å)", "energy_meV_per_magnetic_atom": -1.0}, {"order": "parallel spins (0.2 μB on only 1/3 of the Y)", "energy_meV_per_magnetic_atom": 0}, {"order": "parallel spins (0.2 μB on only half of the Y)", "energy_meV_per_magnetic_atom": 0.0}]}, "ground_state": {"method": "r²SCAN+rVV10", "program": "dft", "energy_above_hull_meV_per_atom": 24}, "notes_on_the_results": {"notes": ["By their coarse meshes of k-points, the list's energies can be several meV off.", "The magnetic order is undecided, since the lowest states are too close to rank with confidence. One of them has a net moment of 1.0 μB per formula unit, and the values are for another. Spins are opposed in all of the Y3–Y3 pairs at 3.43 Å and in all of the Y1–Y3 pairs at 3.51 Å. DFT often gives a metal weak moments that the real one lacks, so this one's may not be real.", "This is the lowest state found from 28 collinear starts. The list's distances and energies, per magnetic atom, are from rougher runs with fewer k-points, on the structure relaxed from parallel spins. With the two compared states relaxed and with the full k-points, this state lies 1.2 meV per magnetic atom below parallel spins. The list leaves out further states, from +1.0 up. The atoms that count as magnetic here are 2/3 of the Y."]}}